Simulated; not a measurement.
{"formula": "LaAuO3", "space_group": "Pbcm", "property": "Bader charges", "method": {"name": "r²SCAN, with Bader's analysis of the density", "program": "our DFT code", "known_error": "In our tests on over 100 crystals, our DFT code's and VASP's mean charges of an element differed by 0.01 e in the median, and by about 0.3 e at most, in perchlorates, where our DFT code's match a calculation with all the electrons."}, "notes": ["Sites are numbered by element in the order of the structure's list, and are given only where an element's atoms differ by 0.05 e or more.", "A Bader charge is not an oxidation state: in a salt it's usually smaller, and in an alloy it also counts how the atoms share the space.", "Our own script averages the atoms' charges, and gives any maximum of the density on a bond between two like atoms of a non-metal or metalloid to those atoms.", "The values leave out spin–orbit coupling.", "The remaining notes are on the crystal's structure and ground state.", "In our tests on compounds of Rh, Ir, Pd, Pt or Au with oxygen or a halogen, the gap in r²SCAN was typically 30 to 50% narrower than HSE06's, which may itself be too wide."], "values": {"mean_charges_e": {"La": 2.2, "Au": 1.11, "O": -1.1}, "charges_of_unlike_sites_e": {"O1": -1.0, "O2": -1.15}, "mean_basin_volumes_Å3": {"La": 17.9, "Au": 19.0, "O": 12.9}}, "structure": {"cell": {"a": 4.045, "b": 13.111, "c": 5.705}, "sites": [["La", "4d", 0.235, 0.0818, 0.25], ["Au", "4d", 0.428, 0.8295, 0.25], ["O", "4c", 0.3311, 0.25, 0], ["O", "8e", 0.2438, 0.5795, 0.5061]], "relaxed_in": "r²SCAN", "starting_structure": "a measured one from the Crystallography Open Database"}, "ground_state": {"method": "r²SCAN", "program": "our DFT code", "energy_above_hull_meV_per_atom": 0, "magnetic_order": "none"}, "run_times": {"this_property": ["Our DFT code, r²SCAN single point with Bader charges (20 atoms, 140 k-points): 27 s on 4 vCPUs (AMD EPYC)."]}}